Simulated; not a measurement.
{"formula": "GaSb", "space_group": "P6_3mc", "property": "piezoelectric response", "method": {"name": "r²SCAN+rVV10, from the Berry phases and stresses of strained cells, the Born charges and the vibrations at Γ, at 0 K, with the response to a field in r²SCAN", "program": "dft", "known_error": "In our tests of r²SCAN on three crystals like wurtzite, d₃₃ was 2 to 20% from the measured one, and a soft crystal's coefficients, or those whose electrons' and atoms' parts largely cancel, can be much further off."}, "notes": ["The coefficients are the independent ones of one domain, in Voigt's notation, with x along a and y in the plane of a and b. e is for a held strain, and d for a free crystal. Both change sign in the inverted crystal.", "The remaining notes are on the crystal's structure and ground state.", "The ground state's two gaps alone don't show whether spin–orbit coupling has inverted the bands.", "With spin–orbit coupling a gap in r²SCAN+rVV10 is usually too narrow, unless the bands are inverted, so it needn't be nearer the real one than the gap without."], "caution": "Some of these results are doubtful; see the notes after them.", "values": {"largest_longitudinal_e_C_per_m2": 0.29, "largest_longitudinal_d_pC_per_N": 2.7, "largest_shear_d_pC_per_N": 3.4, "size_of_hydrostatic_d_pC_per_N": 0.5, "largest_longitudinal_g_mV_m_per_N": 19.6, "largest_thickness_coupling_k2_percent": 0.5, "largest_shear_thickness_coupling_k2_percent": 0.3, "largest_clamped_film_e31f_C_per_m2": 0.15, "largest_harvesting_figure_GPa": 0.16, "e_C_per_m2": {"e15": 0.06, "e31": 0.09, "e33": -0.29}, "d_pC_per_N": {"d15": 2.2, "d31": 1.1, "d33": -2.7}, "elastic_constants_GPa": {"C11": 107, "C12": 35.8, "C13": 22.7, "C33": 126, "C44": 27.9}}, "structure": {"cell": {"a": 4.301, "c": 7.094}, "sites": [["Ga", "2b", "1/3", "2/3", 0], ["Sb", "2b", "1/3", "2/3", 0.3737]], "relaxed_in": "r²SCAN+rVV10", "starting_structure": "a calculated one from the Materials Project"}, "ground_state": {"method": "r²SCAN+rVV10", "program": "dft", "energy_above_hull_meV_per_atom": 12, "magnetic_order": "none"}, "notes_on_the_results": {"notes": ["The longitudinal e is largest in size along c, at −0.29 C/m². Of that, −0.75 comes from the electrons with the atoms held, and +0.46 from the atoms' shifts, which follow the vibration at 226 cm⁻¹ (64% Ga and 36% Sb, by kinetic energy).", "A plate's most nearly longitudinal thickness vibration has a coupling k² of up to 0.5%, with the plate's normal along c. Along it, the static permittivity with the cell held is 15.3, and the stiffness against stretching is 126 GPa. A shear thickness vibration's k² is up to 0.3%, with the normal along any direction 36° from c. Its motion is along (x, y, z) = (0.90, 0.00, −0.44) if the normal lies between x and z, with an e of 0.14 C/m² in size and a stiffness at zero field of 43.5 GPa. The static permittivity along that normal is 15.1.", "In a film that its substrate holds in the plane, the transverse coefficient e₃₁,f, which is the charge on its faces for a stretch in the plane, is up to 0.15 C/m² in size, with the film's normal along any direction 64° from c. With that normal, e₃₁,f is −0.15 C/m² for a stretch along (x, y, z) = (−0.43, 0.00, 0.90) if the normal lies between x and z, against +0.02 for one across that. Of the −0.15, −0.57 comes from the electrons with the atoms held, and +0.42 from the atoms' shifts, to which the vibration at 227 cm⁻¹ (64% Ga and 36% Sb, by kinetic energy) gives +0.31. The harvesting figure e₃₁,f²/ε is up to 0.16 GPa, with the normal along any direction 65° from c, where the film's relative permittivity is 14.9.", "In size, the largest longitudinal d is 2.7 pC/N, along c. The largest voltage coefficient g of a plate with electrodes on its faces, which is d over the free crystal's permittivity, both along its normal, is 19.6 mV m/N, along c. The largest shear coefficient of any cut is 3.4 pC/N in size, with the field along any direction 31° from c, and the shear in a plane that contains the field. The hydrostatic coefficient, which is the polarisation that an equal pressure on all sides gives, is 0.5 pC/N in size. For a field along the polar axis, in whichever sense gives the larger result, the least of the three principal strain coefficients is −1.1 pC/N.", "The electrons' and the atoms' parts largely cancel, so e and the figures that follow from it are rough.", "A run warned that its k-mesh is coarse for the Berry phase, since the states at two neighbouring points overlap by only 0.78. So e and the figures that follow from it may be off, by an amount that we haven't tested.", "Spin–orbit coupling more than halves the gap in r²SCAN+rVV10, so these values, which leave it out, may be far off.", "The remaining notes are on the crystal's structure and ground state.", "The crystal lies 12 meV per atom above another structure of this formula, one from the Materials Project in space group F-43m.", "In r²SCAN+rVV10, a gap as narrow as this crystal's is often half the real one, or less."]}, "run_times": {"this_property": ["r²SCAN+rVV10 finite-difference Γ-point phonons with their ground state (4 atoms, 486 k-points): 21 s on 16 vCPUs (AMD EPYC).", "r²SCAN DFPT permittivity and Born charges with their ground state (4 atoms, 486 k-points, 1,568-point k-mesh for the density and further k-points of its own for the field's response): 4.0 min on 4 vCPUs (AMD EPYC).", "r²SCAN+rVV10 single point with Berry-phase polarisation, 5 runs (4 atoms, 847 k-points): 10 to 26 s each on 4 vCPUs (AMD EPYC), summing to 83 s.", "Together these used 27 vCPU-minutes."]}}